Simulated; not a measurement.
{"formula": "YBr3", "space_group": "R-3", "property": "lattice thermal conductivity", "of": {"temperature_K": 600}, "method": {"name": "the phonons' Boltzmann equation with three-phonon, four-phonon and isotope scattering, and wave-like tunnelling between branches, on forces from r²SCAN+rVV10", "program": "The DFT code, phono3py 4.13 and FourPhonon 1.3, with our own scripts for the force constants", "known_error": "In our tests near 300 K, some in PBEsol, crystals that were too anharmonic for this method or had imaginary modes came out at 0.3 to 4 times the measured value."}, "notes": ["Wavevectors q are in the reciprocal axes of the conventional cell.", "The remaining notes are on the crystal's structure and ground state.", "The gap of a halide in r²SCAN+rVV10 is typically 25 to 35% too narrow, by our tests."], "caution": "Some of these results are doubtful; see the notes after them.", "structure": {"cell": {"a": 7.064, "c": 18.998}, "sites": [["Y", "6c", 0, 0, 0.1663], ["Br", "18f", 0.0009, 0.3501, 0.4163]], "relaxed_in": "r²SCAN+rVV10", "starting_structure": "a calculated one from the Materials Cloud three-dimensional crystals database, as copied in the data set Massive Atomic Diversity"}, "values": {"conductivity_W_per_m_K": null}, "ground_state": {"method": "r²SCAN+rVV10", "program": "dft", "energy_above_hull_meV_per_atom": 0, "magnetic_order": "none"}, "notes_on_the_results": {"notes": ["The conductivity isn't settled, since in displacements as large as thermal motion's at 600 K the cubic forces are 31.0% of the harmonic ones, and we trust force constants of the lattice at rest only up to 30%. Its phonons' widths are on average 7.2% of their frequencies. The fitted force constants give no imaginary phonon.", "Much of the heat would pass by tunnelling between modes, which this method overestimates in a crystal of weakly bound layers, chains or molecules. The solution itself came to 0.46 W/(m K), as a mean over directions. That and the figures below may be far off, and count as no values. In our tests, crystals that were too anharmonic mostly came out at 0.4 to 0.9 times their measured conductivities, but CuI at 4 times. The force constants were fitted to the forces in 170 randomly displaced supercells, with Born charges found by perturbation theory with r²SCAN.", "By direction, the solution came to 0.58 W/(m K) in the plane of a and b, and 0.23 along c. The lowest isn't settled, since much of it is tunnelling between modes, which this method overestimates across weakly bound layers or chains.", "The heat capacity is 1.20 MJ/(m³ K). In displacements as large as classical thermal motion's, the cubic forces are 31% of the harmonic ones. The strongest bonds set that figure, which says little of a loosely held atom. Over all the modes, most of which carry little heat, the phonons' widths are on average 7.2% of their frequencies, and would be 3.7% without four-phonon scattering. Four-phonon collisions make 36% of the scattering of those that carry the heat.", "Half of the heat is carried by phonons below 27 cm⁻¹, and nine tenths below 91, in a spectrum that reaches 247 and whose widest gap runs from 102 to 126. Half is carried by free paths of over 4.4 nm, in modes that hold 2.1% of the heat capacity. Half is carried by phonons that are faster than 1.3 km/s, and half by those that live longer than 3.3 ps. These medians follow whichever modes still carry the heat, so more scattering can raise them.", "By frequency, in steps of 20 cm⁻¹ from zero, the shares of the heat are 33, 39, 10, 7, 2, 0, 1, 0, 0 and 2%, with 5% above 200. By branch, counted from the lowest at each wavevector, the first 6 carry 20, 26, 29, 2, 3 and 1%, and the other 18 together 21%.", "These are the 8 modes with the largest shares of the heat on this mesh of 1,089 wavevectors, each with its number of equivalent wavevectors, its frequency, speed and lifetime, and their joint share: branch 3 at q = (1/11, 0, 0), ×6, 13 cm⁻¹, 2.6 km/s, 27 ps, 7.5%; branch 2 at q = (1/11, 0, 0), ×6, 7 cm⁻¹, 1.3 km/s, 32 ps, 2.3%; branch 3 at q = (1/11, 1/11, 0), ×6, 22 cm⁻¹, 2.4 km/s, 8.8 ps, 1.7%; branch 3 at q = (2/11, 0, 0), ×6, 25 cm⁻¹, 2.4 km/s, 7.8 ps, 1.5%; branch 3 at q = (0, 1/11, 1/3), ×6, 16 cm⁻¹, 2.1 km/s, 7.4 ps, 1.4%; branch 2 at q = (0, 1/11, 1/3), ×6, 12 cm⁻¹, 1.5 km/s, 14 ps, 1.4%; branch 2 at q = (1/11, 0, 1/3), ×6, 12 cm⁻¹, 1.5 km/s, 14 ps, 1.4%; branch 1 at q = (1/11, 0, 0), ×6, 5 cm⁻¹, 1.1 km/s, 28 ps, 1.4%. The modes nearest Γ also stand for the longer waves that the mesh misses, so their shares, and those of the lowest frequencies, depend on the mesh. The four-phonon rates are sampled at random, so the lifetime and share of a mode that is scattered mostly that way can be far off.", "It would be 52% higher without four-phonon scattering, the same with one isotope of each element, and 1% lower by relaxation times, which treat every collision as resisting the flow. Tunnelling between modes gives 29% of it, or 0.14 W/(m K), which is left out of the shares of the heat above. Our own correction for the longest sound waves, which phono3py's mesh samples poorly, gives 6% of the conductivity. In grains of 100 nm, whose walls scatter every phonon, it is 0.43 W/(m K), or 93% as much. That includes 0.14 W/(m K) of tunnelling, which was calculated again with the walls' scattering added to the modes' widths. Of the heat in those grains, tunnelling aside, half is carried below 28 cm⁻¹ and nine tenths below 97, and the lowest three branches carry 71%. Tunnelling isn't calculated again for the mean values without four-phonon scattering and with one isotope of each element, but is held at 0.14 W/(m K).", "By the fitted force constants, the lowest optical mode at Γ is 46 cm⁻¹, with 100% of its kinetic energy on Br; and the lowest mode of the waves that double the cell, at q = (0, 0, 3/2), is 20 cm⁻¹, moving the atoms mostly perpendicular to c, with 71% of its kinetic energy on Br and 29% on Y. Under 40 cm⁻¹ the fit can be off by tens of cm⁻¹, and can hide a weak instability. A mode can be low because its atoms are heavy, so these shares needn't show which atom is held most loosely.", "At 600 K its phonons are strongly damped. Heat then also shifts their frequencies, which is left out, and can change the value by a third or more.", "A separate calculation of its harmonic spectrum, by frozen waves, found no imaginary mode at its own wavevectors."]}, "run_times": {"this_property": ["Drawing of randomly displaced supercells: 2 s on 4 vCPUs (Intel Xeon).", "r²SCAN+rVV10 single point, 130 runs: from 9 s (24 atoms, 4 k-points) to 21 s (24 atoms, 9 k-points) on 4 vCPUs (AMD EPYC), summing to 30 min.", "r²SCAN+rVV10 single point, 44 runs (40 atoms): from 6 s to 14 s (both of those: 4 k-points) on 16 vCPUs (AMD EPYC), summing to 6.7 min.", "r²SCAN DFPT permittivity and Born charges with their ground state (8 atoms, 50 k-points, further k-points of its own for the field's response): 9 s on 16 vCPUs (AMD EPYC).", "phono3py and FourPhonon, phonon Boltzmann transport with three-phonon scattering and randomly sampled four-phonon processes, after a fit of force constants to given forces (8 atoms, 1,089 three-phonon q-points): 2.2 min on 16 vCPUs (Intel Xeon).", "Together these used 4.4 vCPU-hours."]}}